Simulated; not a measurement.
{"property": "core-level binding energies and their shifts (XPS)", "molecule": "SnMe4", "molecule_name": "tetramethyltin", "structure_from": "One conformer of a single free molecule, which r²SCAN+rVV10 in our DFT code relaxed from the learned potential OrbMol's. Some such vapours are largely dimers, and some of these compounds may never have been made.", "series": ["Core levels of compounds of Sn, as free molecules, changing the ligands", "Core levels of the compounds MMe4, as free molecules, changing the central atom M"], "definition": "A binding energy is the energy that takes one electron out of that atom's core shell, with the other electrons relaxed and the nuclei held, as in the main line of an X-ray photoelectron spectrum (XPS). It counts from the vacuum level. A shift is this line less the other, so that a positive one is a higher binding energy. Its initial-state part is the change in the depth of the shell's Kohn–Sham level without a hole, and its final-state part is the rest, which is negative where the hole is better screened. Satellites, multiplets and vibrations are left out.", "method": "Plane-wave PAW DFT in VASP 6.6.1, in r²SCAN, HSE06, RPBE and PBEsol, all on that one structure, with a cutoff of 450 eV, real-space projectors, Gaussian smearing of 0.05 eV and a cube 16 Å wide, with the Coulomb kernel cut off. The PAW files are Sn_d, C and H. Each energy is the difference of two self-consistent total energies, with and without the hole (ΔSCF). The hole is spherical and has no spin, and the rest of the core is frozen. The runs have no spin. The electron leaves the molecule. With a hole the bands' fillings are held, with few or no empty bands, so VASP's warnings of too few bands and of their order are expected. The energy is minimised until a step gains under 3 meV, or for at most 40 steps (twice, if those still gain over 30), in PBEsol from the ground state's orbitals, and then in each other functional from the last one's. That aims at the state which grows out of the ground state, though where the hole pulls an empty level down, electrons can drift into it. Charges are Bader's, from critic2, and count the hole's own. They're only a rough guide to a shift, since a hole makes its atom's basin swell, and the border between two atoms of one element moves easily.", "scale": "The calculation gives only differences, so each functional is made to match one measured line of each element, which no shift depends on: Sn 3d5/2 at 484.9 eV from the Fermi level in white tin (as given by the X-Ray Data Booklet), with HSE06 made to match r²SCAN on SnMe4 gas instead; C 1s at 290.84 eV in CH4 gas (as given by Wang and Chong, 2025). ", "known_errors": "Our lab check was on free molecules. r²SCAN missed 90 measured shifts between two gases or two atoms of one by 0.14 eV on average, or 7% of their mean size (HSE06 by 0.16 eV, RPBE by 0.21 eV and PBEsol by 0.17 eV), and by 0.8 at most, and had the right sign in 86 of the 86 of 0.2 eV or more. That met our own marks. The scale of Sn is set in a metallic crystal, and carries over to other materials less well. On such scales r²SCAN's binding energies of gases were off from measurements by -0.1 to +0.1 eV for Sn, -1.2 to -0.3 eV for Ti, -1.1 to -0.3 eV for Cr, +0.3 to +0.4 eV for Fe and +0.2 to +0.9 eV for Co (at most 0.3%), and no other element was tested. A distance between such a line and another element's has that error too, and shifts between like compounds should be surer. On the molecules by which we chose the PAW files, r²SCAN's shifts differed on average from those of all-electron PySCF, whose whole core relaxes, by 0.03 eV for Sn (1%; 5 molecules; 0.17 eV in the final-state part alone) and 0.05 eV for C (1%; 10 molecules; 0.03 eV in the final-state part alone). A line also depends on its structure: bonds 0.02 Å shorter moved one molecule's Hf 4f by 0.22 eV.", "second_code": "PySCF repeated the shifts on the same structures, also with a spherical hole that has no spin, but always in the line's own shell, and with the whole core relaxed. Its r²SCAN has all electrons, scalar relativity (X2C), and Dyall's triple-zeta basis, with its core functions on the hole's atom. That missed 84 of our check's measured shifts by 0.14 eV on average, or 7%, where VASP's r²SCAN missed them by 0.13.", "lines": [{"line": "Sn 3d5/2", "atom": "Sn1", "which_is": "Sn bonded to 4 C", "atoms_like_it_with_itself": 1, "bond_lengths_ang": {"C": [2.15, 2.15, 2.15, 2.15]}, "binding_energy_eV": {"r²SCAN": 491.28, "HSE06": 491.28, "RPBE": 491.12, "PBEsol": 491.18}, "in_r²SCAN": {"bader_charge_without_and_with_the_hole_e": [1.54, 1.64]}}, {"line": "C 1s", "atom": "C2", "which_is": "C bonded to 3 H and Sn", "atoms_like_it_with_itself": 4, "bond_lengths_ang": {"H": [1.09, 1.09, 1.09], "Sn": [2.15]}, "binding_energy_eV": {"r²SCAN": 289.58, "HSE06": 289.61, "RPBE": 289.55, "PBEsol": 289.67}, "shifts": [{"from": "free CH4's C bonded to 4 H", "eV": {"r²SCAN": -1.26, "HSE06": -1.23, "RPBE": -1.29, "PBEsol": -1.17}, "initial-state_part_in_r²SCAN_eV": 0.04, "final-state_part_in_r²SCAN_eV": -1.3}], "that_shift_in_PySCF": {"eV": {"r²SCAN": -1.27}}, "in_r²SCAN": {"bader_charge_without_and_with_the_hole_e": [-0.35, -1.24]}}], "agreement_of_the_functionals": {"shifts_whose_sign_they_agree_on": 1, "shifts_whose_sign_they_disagree_on": 0, "their_mean_span": "0.12 eV, or 9% of the shifts' mean size"}, "structure": {"about": "In Å. The atoms with lines are numbered.", "atoms": ["Sn1 0.00 0.00 0.00", "C2 -0.26 1.67 -1.34", "C -1.86 -1.08 0.16", "H -1.74 -1.93 0.84", "H -2.16 -1.45 -0.81", "H -2.64 -0.43 0.55", "C 0.59 0.72 1.94", "H -0.18 1.38 2.35", "H 1.52 1.27 1.88", "H 0.72 -0.11 2.63", "C 1.53 -1.31 -0.77", "H 1.67 -2.16 -0.11", "H 1.25 -1.68 -1.76", "H 2.47 -0.77 -0.86", "H 0.67 2.23 -1.43", "H -0.55 1.32 -2.33", "H -1.03 2.34 -0.96"]}, "run_times": ["a molecule's ground state and core hole in PySCF, in r²SCAN, 2 runs (17 atoms): 135 to 160 s each on 16 vCPUs (Intel Xeon)."]}